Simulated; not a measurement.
{"formula": "TbMn2O5", "space_group": "Pbam", "property": "effective masses", "method": {"name": "r²SCAN+U without spin–orbit coupling or phonons, as the bare bands' conductivity masses, averaged over each edge's carriers at 300 K", "program": "Our DFT code and BoltzTraP2 26.3.1"}, "notes": ["A carrier's mass is the harmonic mean over directions.", "The distance to the next band is the least at one k-point, among the states within 0.1 eV of the edge.", "Real 4f levels, which are left out, can lie within the gap, and then take the place of a band edge.", "The moments are held in their order, which a real crystal may have lost at 300 K. Another order, even of nearly the same energy, can halve or double a heavy mass.", "Values are capped at 50 mₑ. A heavier mass is only rough, and the interpolation's noise can make it far too light.", "These masses can depend strongly on the U, and with the same U two codes differed by a quarter in one of our tests. Real carriers in such a crystal may hop as small polarons, which are left out.", "The remaining notes are on the crystal's structure and ground state.", "Tb is calculated as trivalent, with its 4f electrons held in the core, so their moment and levels are left out. Its PAW file is pslibrary's, regenerated with an added f projector that was set by agreement with VASP.", "Tb's filled 4f level can really lie above the anions' bands, and narrow the gap greatly.", "In our tests on oxides, the gap in r²SCAN with a U missed measured ones by 0.5 eV on average, and was about as often too wide as too narrow.", "r²SCAN+U can choose the wrong magnetic order, or give one to a crystal that really has none."], "caution": "Some of these results are doubtful; see the notes after them.", "structure": {"cell": {"a": 7.279, "b": 8.51, "c": 5.69}, "sites": [["Tb", "4g", 0.1375, 0.3285, 0], ["Mn", "4e", 0, 0, 0.255], ["Mn", "4h", 0.0872, 0.6506, 0.5], ["O", "4f", 0, 0.5, 0.2721], ["O", "4g", 0.1622, 0.0553, 0], ["O", "4h", 0.1515, 0.0668, 0.5], ["O", "8i", 0.1043, 0.7939, 0.2433]], "relaxed_in": "r²SCAN+U (U = 1.7 eV on Mn)", "starting_structure": "a calculated one from the Materials Project"}, "values": {"electron_mass_mₑ": 4.8, "electron_masses_by_direction_mₑ": {"along c": 1.8, "along b": 24, "along a": 27}, "electron_density_of_states_mass_mₑ": 4.8, "effective_density_of_conduction_states_at_300_K_per_cm3": 2.7e+20, "distance_to_the_next_conduction_band_of_its_spin_eV": 0.0, "hole_mass_mₑ": 6.4, "hole_masses_by_direction_mₑ": {"along a": 4.3, "along c": 4.3, "along b": "over 50"}, "hole_density_of_states_mass_mₑ": 6.8, "effective_density_of_valence_states_at_300_K_per_cm3": 4.4e+20, "distance_to_the_next_valence_band_of_its_spin_eV": 0.0}, "ground_state": {"method": "r²SCAN+U", "program": "our DFT code", "energy_above_hull_meV_per_atom": 0, "magnetic_order_without_4f_moments": "antiferromagnetic"}, "notes_on_the_results": {"notes": ["Holes: 4.26 mₑ along a, 4.32 along c and 440 along b, with a harmonic mean of 6.41. Their density-of-states mass, with all bands and valleys, is 6.77 mₑ. At the edge's own wavevector, the next band of its spin lies 0.12 eV lower. Among the states within 0.1 eV of the edge, that vertical distance falls to zero.", "The gap of these bands, 1.77 eV, is well under HSE06's, 3.08, but HSE06 can overstate the gaps of such compounds, so either may be the nearer.", "The magnetic cell is twice as large as the crystal's primitive cell. That folds the bands, so the next band can be the same one, brought from another wavevector.", "A check of the slopes at some points suggests that the interpolation makes the holes about 8% too light."], "on_the_method": {"known_error": "We have no test on magnets or on bands as narrow as its electrons' and holes', whose masses depend strongly on the functional and the U, and whose real carriers often hop as small polarons."}}, "run_times": {"this_property": ["Our DFT code, r²SCAN+U single point with band energies, 8 runs (64 atoms, 64 k-points, spin-polarised): from 1.8 min (bands at 22 k-points) to 14 min (bands at 160 k-points) on 16 vCPUs (AMD EPYC), summing to 53 min.", "BoltzTraP2, band interpolation and Boltzmann transport (64 atoms, 20 bands, 225 irreducible k-points): 4 s on 4 vCPUs (AMD EPYC).", "Together these used 14 vCPU-hours."]}}